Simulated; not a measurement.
{"material": "amorphous Si₅₀Al₂₅Ti₂₅ oxide", "nominal_atomic_percent": {"Al": 8.7, "O": 65.22, "Si": 17.39, "Ti": 8.7}, "how_its_cells_were_made": "The learned potential PET-MAD-S 1.6 cooled 6 melts of about 100 atoms (starting temperature 3700 to 4200 K) at 81 to 93 K/ps, with its pressure corrected to DFT's, to 45% of their starting temperature, and then to 300 K in a few ps. VASP, in r²SCAN+rVV10 without spin, then relaxed each glass's atoms and volume at 0 K. Springs kept the hot anions from pairing. So fast a quench leaves more disorder than a real glass has, and the composition may really crystallise or unmix.", "cells": 6, "density": {"method": "The volume that VASP's r²SCAN+rVV10 gave after the learned potential's quench.", "known_error": "It was 4% from the measured density (root mean square) in 45 oxide glasses and dense films.", "g_per_cm3": 2.66}, "thermal_conductivity": {"method": "Calculated by the harmonic theory of Allen and Feldman, in r²SCAN+rVV10 without spin, by our plane-wave PAW DFT code. That relaxed each cell's atoms again at its volume, to 0.003 eV/Å, and found its force constants by perturbation theory, at 500 eV and Γ. They were interpolated to 4×4×4 wavevectors, with the long-ranged forces of the Born charges. A mode's diffusivity sums its couplings to the others by the heat flux, and we gave that sum's delta function a Gaussian's standard deviation of 1.4 to 1.5 meV, which is four spacings of the lower half of the modes. The modes have Bose–Einstein statistics, and the structure is frozen at every temperature. Anharmonicity, the long free paths of sound waves, any electrons' heat and a film's interfaces are left out.", "known_error": "It usually reads low, and it failed its check on films. For about 55 bulk oxide glasses at room temperature, it gave a median 0.8 of the measured value, and 0.65 to 1.1 for eight in ten. About a quarter of those were measured as diffusivities, which we multiplied by our own heat capacities. For 19 oxide and nitride films the median was 0.8 too, but that range was 0.5 to 1.6, and it predicted the changes between one laboratory's films no better than assuming none. In–Zn and In–Ga–Zn oxides read 0.45 to 0.75, and no oxide of Hf or Zr could be checked. Other temperatures are nearly unchecked, and the cold values can be much lower still, as Si₃N₄'s was at 100 K.", "numerical_tests": "In tests on three to fourteen oxide cells each, other k-points, a higher cutoff or HSE06 moved the value at 300 K by under 2%. Twice the atoms moved Al₂O₃'s by 2%, and SiO₂'s by −1 ± 8%. VASP's force constants, with our own sum, agreed within 3% in two cells.", "cautions": ["Some of these results are doubtful; see the notes after them."], "at_300_k_w_per_m_k": 0.918, "its_standard_error_over_the_cells": 0.03, "by_cell_at_300_k_w_per_m_k": {"1": 1.05, "2": 0.883, "3": 0.944, "4": 0.889, "5": 0.878, "6": 0.871}, "thermal_diffusivity_at_300_k_mm2_per_s": 0.477, "by_temperature_w_per_m_k": {"100 K": 0.449, "150 K": 0.629, "200 K": 0.756, "250 K": 0.849, "300 K": 0.918, "400 K": 1.01, "500 K": 1.07, "600 K": 1.11}, "notes_on_the_results": {"cautions": ["In cell 2, some interpolated modes away from Γ are imaginary, and are left out."]}}, "minimum_thermal_conductivity": {"method": "Cahill and Pohl's formula, for comparison, with the speeds of sound from Voigt's averages of VASP's r²SCAN+rVV10 elastic constants. For those a learned potential proposed how the ions follow a strain.", "known_error": "For about 75 oxides and nitrides, the value at 300 K was a median 1.0 times the measured one, and 0.7 to 1.6 for eight in ten. Such cells' Young's moduli average about a fifth under the measured ones, so the speeds are probably a tenth low.", "longitudinal_and_transverse_speeds_km_per_s": [5.77, 3.36], "at_300_k_w_per_m_k": 1.1, "at_high_temperature_w_per_m_k": 1.2}, "thermodynamics": {"method": "Our harmonic sums over the same r²SCAN+rVV10 modes of our DFT code, at constant volume.", "known_error": "They weren't checked against measurements. They leave out anharmonicity, expansion, the glass transition and the configurational entropy.", "heat_capacity_j_per_g_k": {"100 K": 0.26, "150 K": 0.411, "200 K": 0.537, "250 K": 0.641, "300 K": 0.725, "400 K": 0.848, "500 K": 0.929, "600 K": 0.982}, "vibrational_entropy_at_300_k_j_per_k_and_mole_of_atoms": 15.1, "zero_point_energy_mev_per_atom": 94.1}, "vibrations": {"method": "Our sums over the same harmonic r²SCAN+rVV10 modes and Allen–Feldman diffusivities of our DFT code, with the cells pooled. A participation ratio is 1 where all atoms share a mode's energy equally.", "known_error": "They weren't checked against measurements. In four cells of various glasses, VASP's wavenumbers agreed within about 5 cm⁻¹ (root mean square). So small a cell describes the lowest band poorly, and overstates a localised mode's participation ratio.", "columns": ["per cent of the modes", "their mean diffusivity in mm²/s", "per cent of the conductivity at 300 K", "their mean participation ratio at Γ", "per cent of the infrared intensity at Γ, by the Born charges of every cell"], "by_wavenumber_per_cm": {"0 to 100": [5.8, 0.881, 16.5, 0.46, 0.2], "100 to 200": [13.0, 0.673, 27.6, 0.5, 1.0], "200 to 300": [13.9, 0.534, 21.8, 0.46, 2.8], "300 to 400": [13.8, 0.392, 14.3, 0.47, 7.5], "400 to 500": [10.6, 0.308, 7.5, 0.42, 9.1], "500 to 600": [7.5, 0.302, 4.3, 0.35, 7.4], "600 to 700": [7.6, 0.283, 3.3, 0.3, 9.4], "700 to 800": [7.0, 0.219, 1.9, 0.24, 10.4], "800 to 900": [5.2, 0.164, 0.8, 0.15, 13.5], "900 to 1000": [4.6, 0.197, 0.7, 0.12, 14.5], "1000 to 1100": [6.1, 0.211, 0.7, 0.15, 15.7], "1100 to 1200": [4.3, 0.237, 0.4, 0.12, 7.2], "1200 to 1300": [0.7, 0.165, 0.0, 0.04, 1.3]}}, "dielectric_response": {"method": "Perturbation theory in r²SCAN+rVV10 by our DFT code, on a shifted 2×2×2 mesh, with the ions' part from the harmonic modes at Γ. One soft mode can dominate that part in a cell, so these are medians over every cell.", "known_error": "These weren't themselves checked against measurements. In 356 oxide cells both constants were a median 2% above those of a method in VASP, whose static constant erred by about 25% against measured oxides. That one was 1.6 to 1.8 times too high for five of nine films with much La or Zr, and only 0.4 to 0.6 of the four highest measured constants, those of Nb₂O₅, SrTa₂O₆, LaLuO₃ and a bismuth borate.", "electronic_dielectric_constant": 2.83, "static_dielectric_constant": 6.97, "mean_born_charges_e": {"Al": 2.83, "O": -1.84, "Si": 3.44, "Ti": 3.97}}, "run_times": ["r²SCAN+rVV10 relaxation, perturbation theory with a field and Allen–Feldman sums in our DFT code, 6 runs (98 to 103 atoms): 411 to 645 s each on 16 vCPUs (AMD EPYC)."]}